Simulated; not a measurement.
{"material": "amorphous SiO₂/largely crystalline HfO₂ with an oxide layer of 50% Be and 50% Ga", "family": "dipole layers between amorphous silica and largely crystalline hafnia", "design": {"dopant": "Be", "codopant": "Ga", "share": 50}, "added_cations_1e14_per_cm2": {"Be": 3.63, "Ga": 3.63}, "method": "Learned potentials made this structure. NEP89 quenched the two films, and PET-MAD relaxed them, and then, with every mass set to 25 u, melted the middle of the stack at 5000 K, held it at 3200 K for 4.5 ps, cooled it to 1400 K in 9 ps and then to 100 K, and relaxed it. r²SCAN at 500 eV (PAW, Γ point, dipole correction) then relaxed it for up to 12 steps, towards 0.12 eV/Å. Atoms tagged 0 stayed where the potentials put them, and those tagged 2 moved as one body. The undoped stacks' and crystalline oxides' values were calculated beforehand in the DFT code, with the same PAW files. A threshold shift is the vacuum step of a blank, which is the same stack with a layer of HfO₂, less this stack's.", "check_against_measurements": "This method missed its check: for six elements, differences between mean shifts were 0.32 V off, where 0.25 was allowed and predicting no change gives 0.44. That supports a large change's direction, and not its size. The other quantities are unchecked. No measured shift was compared for Be. No measured shift was compared for Ga.", "limits": "There is no silicon channel, gate metal or fixed charge, and the layer was put at the interface by hand. The potentials have no explicit long-range electrostatics. PET-MAD's energies favour large dipoles more than r²SCAN's do, so it probably exaggerates differences between layers. The slab's free faces can set its gap. The melt's height is fixed by an assumed volume for each oxide, which the added thickness mostly repeats.", "note": "This is one small glass. Its step scatters from glass to glass by 0.6 to 1.2 V, depending on the layer, so only the mean of many is a prediction. A state's shares are as the DFT code divides it among the atoms, and another division would give other shares.", "zero_of_the_shifts": "The blank only adds HfO₂ to HfO₂, which should shift nothing, yet its vacuum step lies 0.26 ± 0.05 V from that of the stack with no layer, for an unknown cause. So the zero of these shifts is unsure by about that much, and those from the blank were mostly more negative than the measured ones.", "threshold_shift_of_all_cells_V": {"mean": 0.03, "standard_error": 0.076, "cells": 126, "mean_from_the_stack_with_no_layer": 0.293}, "r2SCAN": {"vacuum_step_hafnia_less_silica_eV": 1.387, "slab_gap_eV": 2.496, "highest_filled_state_shares": {"O": 0.96, "Si": 0.0, "Hf": 0.04, "Ga": 0.0, "Be": 0.0}, "lowest_empty_state_shares": {"O": 0.67, "Si": 0.33, "Hf": 0.0, "Ga": 0.0, "Be": 0.0}, "threshold_shift_V": -3.248, "largest_force_left_eV_per_angstrom": 0.098, "dopants": {"Be": {"effective_coordination_number": 3.29, "oxygen_bond_angstrom": 1.594, "share_of_its_oxygens_on_Si": 0.36, "share_of_its_oxygens_on_Hf": 0.93}, "Ga": {"effective_coordination_number": 3.82, "oxygen_bond_angstrom": 1.848, "share_of_its_oxygens_on_Si": 0.15, "share_of_its_oxygens_on_Hf": 0.92}}, "Si_O_Si_bridges": 44, "oxygens_on_one_Si": 8, "O_O_bonds": 0}, "structure_from_the_learned_potentials": {"cell_angstrom": [10.5, 10.5, 28.0], "elements": "O O O O Si O Si O O O O O Si O O Si Si Si O Si Si O O O Si O Si O O Si O O O Si O O O O O Si Si O O Si O O O O O Si Si O O O O O O Si Si O Si O O O Si Si O O Si O O Si O Hf Hf O O O O O O O O O O O O Hf O O Hf Hf O O O Hf Hf O O Hf O Hf Hf O Hf Hf Hf Hf O O Hf O Hf O O O O O O O O O O Hf O O O O Hf Hf Hf Hf O O O O Hf O Hf O O Hf O O O O O Ga O Be Ga O O O Be O Ga O Be Be Ga O", "tags": "010011110010000101000110111100010010000011101100100010111111000110101101212112222211122112221222111211121121112222121111211121222112122222212111111111111111111111", "positions_angstrom": [[7.958, 3.794, 7.675], [6.142, 8.466, 10.045], [5.118, 6.359, 5.375], [9.864, 5.05, 6.124], [2.926, 9.635, 9.604], [1.653, 3.509, 10.289], [3.241, 4.144, 10.408], [5.752, 10.286, 11.538], [9.252, 0.925, 7.826], [0.346, 1.408, 5.694], [4.446, 3.542, 11.354], [6.62, 9.999, 7.689], [1.799, 3.466, 8.638], [5.679, 4.941, 7.464], [5.818, 0.955, 5.516], [0.604, 8.19, 12.039], [1.825, 1.175, 6.371], [5.764, 8.606, 11.869], [1.164, 7.209, 6.582], [4.845, 2.131, 6.067], [5.746, 4.946, 5.831], [6.476, 3.545, 9.718], [6.814, 2.264, 11.908], [1.703, 10.051, 6.377], [0.283, 2.404, 13.652], [4.699, 7.34, 12.094], [7.796, 6.244, 11.99], [8.602, 5.805, 13.322], [5.318, 7.782, 7.705], [0.31, 5.913, 7.156], [3.46, 8.271, 6.03], [0.318, 0.823, 18.972], [8.858, 8.914, 8.856], [5.643, 9.071, 8.638], [3.134, 8.468, 10.657], [2.117, 8.838, 8.455], [7.311, 4.863, 5.366], [4.976, 3.59, 5.315], [1.847, 2.175, 7.659], [2.095, 8.552, 6.857], [9.437, 7.435, 9.529], [1.119, 9.67, 12.247], [7.788, 0.619, 10.017], [9.296, 1.217, 6.197], [9.791, 8.115, 12.974], [3.443, 3.836, 8.824], [4.357, 10.012, 8.956], [9.771, 6.56, 8.181], [8.501, 6.516, 10.508], [6.4, 3.652, 8.148], [5.002, 7.804, 6.105], [8.697, 2.614, 5.621], [0.165, 7.914, 10.463], [8.28, 0.032, 5.648], [2.317, 0.426, 10.366], [8.042, 0.106, 12.718], [3.174, 5.716, 10.726], [8.341, 10.402, 8.715], [7.09, 0.667, 11.517], [1.828, 7.151, 12.38], [6.719, 10.214, 6.052], [3.318, 1.574, 5.793], [5.481, 2.404, 7.577], [0.936, 1.694, 12.345], [1.974, 0.505, 12.009], [8.514, 4.124, 6.179], [10.036, 1.339, 14.698], [6.064, 8.851, 5.427], [6.078, 3.632, 11.264], [7.901, 0.789, 15.856], [1.253, 4.799, 7.888], [3.205, 7.117, 11.508], [6.293, 2.419, 20.861], [6.987, 0.521, 17.765], [7.758, 2.417, 22.254], [10.069, 5.037, 15.247], [10.004, 4.058, 19.152], [1.04, 5.92, 20.865], [1.04, 9.424, 20.861], [1.043, 2.423, 20.871], [9.016, 9.433, 20.664], [3.804, 7.673, 22.62], [8.704, 9.942, 17.916], [1.389, 3.313, 14.369], [10.471, 7.759, 19.097], [6.61, 4.165, 22.683], [3.767, 9.434, 20.665], [9.878, 0.866, 16.747], [2.742, 0.151, 18.387], [3.802, 4.171, 22.631], [5.18, 7.668, 21.155], [7.763, 5.916, 22.253], [7.819, 4.884, 17.938], [1.365, 7.672, 22.673], [9.018, 2.42, 20.672], [5.174, 0.67, 21.153], [1.387, 4.242, 16.169], [6.26, 9.271, 17.008], [6.234, 6.426, 16.209], [10.424, 0.673, 21.156], [6.054, 2.375, 17.179], [1.062, 9.371, 18.501], [4.26, 9.338, 17.868], [6.616, 7.668, 22.679], [9.553, 5.98, 18.467], [3.07, 5.668, 18.627], [7.763, 9.421, 22.25], [2.029, 2.112, 18.513], [4.118, 8.237, 16.005], [0.576, 9.833, 16.683], [2.512, 5.92, 22.25], [6.29, 9.419, 20.865], [2.511, 2.421, 22.259], [9.05, 4.172, 22.627], [3.072, 2.774, 16.799], [1.359, 0.67, 22.683], [3.068, 5.533, 16.509], [8.034, 8.416, 14.674], [1.141, 7.434, 15.083], [4.932, 4.839, 18.754], [9.05, 0.669, 22.628], [4.941, 7.647, 18.922], [0.825, 5.632, 17.578], [6.289, 6.26, 18.172], [6.607, 0.67, 22.679], [9.37, 3.159, 13.232], [3.801, 0.673, 22.627], [1.362, 4.174, 22.685], [10.428, 7.672, 21.152], [9.748, 7.037, 14.953], [7.845, 1.809, 14.192], [10.426, 4.169, 21.159], [4.243, 0.258, 15.951], [9.017, 5.922, 20.668], [9.055, 7.674, 22.621], [3.77, 5.917, 20.667], [2.512, 9.424, 22.249], [3.768, 2.425, 20.673], [5.175, 4.166, 21.158], [7.809, 7.386, 18.784], [6.291, 5.916, 20.868], [6.125, 8.172, 15.381], [2.513, 7.954, 18.013], [0.6, 2.55, 17.075], [5.382, 0.318, 18.912], [7.83, 3.601, 15.125], [3.276, 0.557, 12.915], [4.594, 0.216, 14.095], [6.68, 5.032, 11.819], [8.574, 8.379, 17.868], [7.507, 3.454, 16.918], [5.478, 9.117, 13.606], [7.216, 7.82, 12.273], [8.477, 2.124, 17.968], [8.996, 4.431, 14.205], [9.218, 7.345, 16.825], [2.555, 7.31, 16.146], [2.284, 3.991, 19.065], [8.368, 8.873, 13.23], [9.164, 2.809, 19.165], [4.6, 2.056, 16.122], [5.696, 1.746, 14.387]]}, "structure_after_r2SCAN": {"cell_angstrom": [10.5, 10.5, 28.0], "elements": "O O O O Si O Si O O O O O Si O O Si Si Si O Si Si O O O Si O Si O O Si O O O Si O O O O O Si Si O O Si O O O O O Si Si O O O O O O Si Si O Si O O O Si Si O O Si O O Si O Hf Hf O O O O O O O O O O O O Hf O O Hf Hf O O O Hf Hf O O Hf O Hf Hf O Hf Hf Hf Hf O O Hf O Hf O O O O O O O O O O Hf O O O O Hf Hf Hf Hf O O O O Hf O Hf O O Hf O O O O O Ga O Be Ga O O O Be O Ga O Be Be Ga O", "tags": "010011110010000101000110111100010010000011101100100010111111000110101101212112222211122112221222111211121121112222121111211121222112122222212111111111111111111111", "positions_angstrom": [[7.958, 3.794, 7.675], [6.148, 8.456, 10.019], [5.118, 6.359, 5.375], [9.864, 5.05, 6.124], [2.917, 9.658, 9.597], [1.652, 3.539, 10.276], [3.229, 4.182, 10.385], [5.698, 10.317, 11.419], [9.252, 0.925, 7.826], [0.346, 1.408, 5.694], [4.411, 3.581, 11.338], [6.62, 9.999, 7.689], [1.799, 3.466, 8.638], [5.679, 4.941, 7.464], [5.818, 0.955, 5.516], [0.596, 8.215, 11.998], [1.825, 1.175, 6.371], [5.722, 8.641, 11.828], [1.164, 7.209, 6.582], [4.845, 2.131, 6.067], [5.746, 4.946, 5.831], [6.441, 3.57, 9.706], [6.768, 2.286, 11.845], [1.703, 10.051, 6.377], [0.225, 2.509, 13.494], [4.692, 7.329, 12.043], [7.738, 6.294, 11.935], [8.55, 5.86, 13.246], [5.318, 7.782, 7.705], [0.31, 5.913, 7.156], [3.46, 8.271, 6.03], [0.262, 0.926, 18.761], [8.858, 8.914, 8.856], [5.643, 9.071, 8.638], [3.15, 8.516, 10.659], [2.117, 8.838, 8.455], [7.311, 4.863, 5.366], [4.976, 3.59, 5.315], [1.847, 2.175, 7.659], [2.095, 8.552, 6.857], [9.435, 7.437, 9.526], [1.12, 9.694, 12.179], [7.753, 0.663, 9.964], [9.296, 1.217, 6.197], [9.739, 8.163, 12.849], [3.438, 3.839, 8.803], [4.357, 10.012, 8.956], [9.771, 6.56, 8.181], [8.467, 6.529, 10.46], [6.4, 3.652, 8.148], [5.002, 7.804, 6.105], [8.697, 2.614, 5.621], [0.185, 7.914, 10.411], [8.28, 0.032, 5.648], [2.258, 0.459, 10.278], [8.003, 0.121, 12.622], [3.159, 5.763, 10.632], [8.352, 10.402, 8.726], [7.03, 0.69, 11.458], [1.808, 7.155, 12.312], [6.719, 10.214, 6.052], [3.318, 1.574, 5.793], [5.481, 2.404, 7.577], [0.852, 1.732, 12.203], [1.919, 0.561, 11.927], [8.514, 4.124, 6.179], [9.992, 1.447, 14.535], [6.064, 8.851, 5.427], [6.041, 3.668, 11.251], [7.873, 0.858, 15.698], [1.253, 4.799, 7.888], [3.196, 7.135, 11.471], [6.245, 2.51, 20.643], [6.963, 0.59, 17.612], [7.71, 2.508, 22.036], [10.006, 5.09, 15.138], [9.996, 4.127, 18.927], [0.992, 6.011, 20.647], [0.993, 9.515, 20.643], [0.995, 2.514, 20.653], [8.968, 9.524, 20.446], [3.756, 7.764, 22.402], [8.676, 10.022, 17.751], [1.343, 3.436, 14.162], [10.404, 7.871, 18.874], [6.562, 4.256, 22.465], [3.719, 9.525, 20.447], [9.853, 0.956, 16.583], [2.694, 0.265, 18.221], [3.755, 4.262, 22.413], [5.132, 7.759, 20.937], [7.715, 6.007, 22.035], [7.796, 4.964, 17.774], [1.318, 7.763, 22.455], [8.971, 2.511, 20.454], [5.126, 0.761, 20.935], [1.369, 4.321, 16.003], [6.192, 9.394, 16.815], [6.214, 6.486, 16.079], [10.376, 0.764, 20.938], [6.011, 2.434, 17.007], [1.025, 9.474, 18.312], [4.2, 9.451, 17.683], [6.568, 7.758, 22.461], [9.538, 6.047, 18.274], [3.07, 5.764, 18.415], [7.715, 9.512, 22.032], [1.983, 2.215, 18.36], [4.068, 8.312, 15.787], [0.546, 9.928, 16.486], [2.465, 6.011, 22.032], [6.242, 9.51, 20.647], [2.463, 2.512, 22.041], [9.002, 4.262, 22.409], [3.032, 2.876, 16.625], [1.311, 0.761, 22.464], [3.05, 5.626, 16.294], [7.989, 8.486, 14.559], [1.08, 7.516, 14.887], [4.915, 4.894, 18.57], [9.002, 0.76, 22.41], [4.875, 7.708, 18.697], [0.82, 5.757, 17.378], [6.274, 6.337, 18.047], [6.559, 0.761, 22.461], [9.315, 3.257, 13.068], [3.753, 0.764, 22.409], [1.314, 4.265, 22.467], [10.38, 7.764, 20.934], [9.689, 7.096, 14.841], [7.796, 1.886, 14.07], [10.379, 4.26, 20.941], [4.131, 0.343, 15.82], [8.969, 6.013, 20.45], [9.007, 7.765, 22.403], [3.722, 6.008, 20.449], [2.464, 9.515, 22.031], [3.72, 2.516, 20.455], [5.127, 4.257, 20.94], [7.772, 7.479, 18.635], [6.243, 6.006, 20.65], [6.077, 8.219, 15.262], [2.462, 8.07, 17.801], [0.577, 2.634, 16.881], [5.327, 0.409, 18.72], [7.764, 3.676, 14.972], [3.244, 0.657, 12.784], [4.522, 0.266, 13.998], [6.627, 5.078, 11.768], [8.617, 8.462, 17.794], [7.442, 3.537, 16.769], [5.42, 9.181, 13.478], [7.175, 7.858, 12.205], [8.439, 2.217, 17.782], [8.944, 4.492, 14.1], [9.181, 7.433, 16.681], [2.492, 7.395, 15.96], [2.25, 4.107, 18.848], [8.335, 8.938, 13.138], [9.133, 2.9, 18.962], [4.546, 2.135, 15.972], [5.642, 1.788, 14.251]]}, "run_times": ["melt and quench of 2 cells with the learned potential PET-MAD, 64 runs (162 atoms): 2,162 to 5,181 s each on 4 vCPUs (AMD EPYC, Intel Xeon).", "r²SCAN relaxation, 127 runs (162 atoms): 99 to 544 s each on 16 vCPUs (AMD EPYC, Intel Xeon).", "HSE06 single point, 4 runs (162 atoms): 390 to 727 s each on 16 vCPUs (AMD EPYC, Intel Xeon)."]}